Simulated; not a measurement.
{"formula": "GeIrSe", "space_group": "P2_1", "property": "point defect", "of": {"defect": "Se vacancy", "site": ["Se", "2a", 0.1539, 0.7529, 0.6243]}, "method": {"name": "DD-RSH-CAM supercell at one k-point, with the atoms held where r²SCAN left them after a search in PBEsol, and corrected for its size", "program": "VASP 6.6.1, with our DFT code for the band gap and the permittivities, our DFT code for the step to the valence-band top, and pydefect 0.10.1 for the correction", "known_error": "Seven anion vacancies' levels were 0.2 eV from measured ones on average. Any check of this hybrid's levels against measurement, here or in the notes, used r²SCAN's step from the supercell's highest filled level to the valence-band top. None was repeated with the hybrid's own step, which is used here. That step is calculated in our DFT code, and is taken to be the same in VASP."}, "notes": ["The remaining notes are on the crystal's structure and ground state.", "With spin–orbit coupling a gap in r²SCAN is usually too narrow, so it needn't be nearer the real one than the gap without."], "caution": "Some of these results are doubtful; see the notes after them.", "structure": {"cell": {"a": 6.167, "b": 6.13, "c": 6.267, "beta": 113.92}, "sites": [["Ge", "2a", 0.1481, 0, 0.1285], ["Ge", "2a", 0.345, 0.494, 0.4279], ["Ir", "2a", 0.2708, 0.139, 0.5432], ["Ir", "2a", 0.2771, 0.64, 0.0442], ["Se", "2a", 0.1539, 0.7529, 0.6243], ["Se", "2a", 0.3368, 0.2591, 0.9382]], "relaxed_in": "r²SCAN", "starting_structure": "a calculated one from the Alexandria database"}, "values": {"host_band_gap_eV": 1.15, "stable_charges": null, "transition_levels": [{"charges": "0/-1", "above_valence_band_eV": 0.68, "below_conduction_band_eV": 0.46}]}, "ground_state": {"method": "r²SCAN", "program": "our DFT code", "energy_above_hull_meV_per_atom": 43, "magnetic_order": "none"}, "notes_on_the_results": {"notes": ["Charges from +2 to −4 were calculated, in a supercell of 72 atoms whose images lie 11.5 Å apart. There, at one mean-value k-point, away from Γ, VASP relaxed 22 defect structures with PBEsol, and then, with r²SCAN, the best at each charge that the defect held. A relaxation stops, often at its first step in the second functional, once it is predicted to gain under 4 meV more in the first or 8 meV in the second, and that gain is counted. One that runs out of steps may have up to 50 meV left. The size correction (after Kumagai and Oba) uses a static permittivity of 24 to 25 by axis. Of two sites it is on the one that is lowest at a charge of 0, by 0.08 eV in PBEsol. Its other charges were started only there, and on another site its levels may differ.", "VASP then ran DD-RSH-CAM on four of the defect's structures and on the perfect cell, with the atoms held. Those are the states that were stable in r²SCAN or might become so, and the hybrid hasn't tested any other charge. The valence-band top is the perfect cell's highest level, moved by DD-RSH-CAM's own step from its k-point to the true top, and the gap of 1.1 eV is DD-RSH-CAM's by our DFT code. These values leave out spin–orbit coupling, which narrows the ground state's gap by 0.14 eV. The step from the perfect cell's highest filled level to the valence-band top is 0.09 eV, by two DD-RSH-CAM runs in our DFT code on r²SCAN's structures: the perfect supercell at its one k-point, and the crystal's own cell on a k-mesh. Having only one k-point shifts that level, usually downwards through the exact exchange, and counting the step from it cancels that error. DD-RSH-CAM's share of exact exchange falls from 100% at short range to 6% at long range, which is the inverse of the crystal's electronic permittivity, and is half way between at 0.3 Å. Where a band edge is made of d levels whose shell isn't full, DD-RSH-CAM's gap can be far too wide: by 1 to 3 eV in the monoxides from MnO to NiO (Liu et al., 2020, J. Phys.: Condens. Matter 32, 015502). In our tests it is 0.7 eV too wide in TiO₂, whose shell is empty, and in LiCoO₂, whose cobalt has no moment, it is 6.5 eV where HSE06 gives 4.2.", "At a charge of −2 it was run only without spin, between two states that have spin. So a lower state there may have been missed, and the level that skips it isn't settled.", "A charge of −3 isn't counted, since its last carriers are probably the band's own, which only so small a cell holds near the defect.", "A carrier is widely spread in the hybrid. In so small a cell its exchange with itself and the size correction then make its level too deep, so that isn't settled.", "As the Fermi level rises through the gap, the defect's charge seems to go from 0 to −1, then −3. (0/−1) lies 0.68 eV above the valence-band top and 0.46 eV below the conduction-band bottom. (−1/−3) isn't settled, and came out 1.14 eV above the valence-band top and 0.01 eV below the conduction-band bottom. It takes more than one electron at once, but there the charge −2 lies 0.01 eV higher, so near that a negative U isn't shown. No positive state was found to be stable in the gap.", "At a charge of 0, its 3 nearest Ir (at first 2.49 to 2.58 Å away) move about 0.05 Å outwards, and its nearest Ge (at first 2.57 Å away) moves about 0.2 Å outwards. At a charge of −1, with one unpaired electron and 58% of the atoms' spin on two Ir, its 3 nearest Ir (at first 2.49 to 2.58 Å away) move about 0.05 Å outwards, and its nearest Ge (at first 2.57 Å away) moves about 0.2 Å outwards. At a charge of −3, with one unpaired electron and 44% of the atoms' spin on two Ir, its 3 nearest Ir (at first 2.49 to 2.58 Å away) move by under 0.05 Å on average, and its nearest Ge (at first 2.57 Å away) moves about 0.2 Å inwards.", "At a charge of −3 a carrier has a wide orbital, which in so small a cell gains up to 0.10 eV too much by exchange with itself, so it may be bound that much less.", "This method has missed carriers that trap themselves on low-spin Co in its oxides, so it may miss one on Ir here, and a level near a band edge may in truth be deeper. That near the conduction-band bottom, and at so high a charge, (−1/−3) may not lie in the gap at all, given the error of the correction for the cell's size.", "The study in r²SCAN has these doubts, which the hybrid hasn't tested. A separate search, for the crystal's doping limits, found this defect lower, with a formation energy at the valence-band top of 1.89 eV at a charge of +2 and 1.77 eV at +1, though perhaps on another site. So a stable charge or a level may be missing or wrong here.", "The remaining notes are on the crystal's structure and ground state.", "The crystal lies 43 meV per atom above another structure of this formula, one built by analogy with a form of IrGeAs, in space group P2_1/c.", "At its size, the gap in r²SCAN is typically 20 to 40% too narrow, by our tests, and can be under half the real one."]}, "run_times": {"this_property": ["Our DFT code, r²SCAN DFPT permittivity and Born charges with their ground state (12 atoms, 5×5×5 k-mesh, further k-points of its own for the field's response): 2.0 min on 16 vCPUs (Intel Xeon).", "Our DFT code, RPA@r²SCAN dielectric matrix at one q-point with its ground state (12 atoms, 4 k-points, 903 empty bands, 150 eV screening cutoff): 26 s on 16 vCPUs (AMD EPYC).", "Our DFT code, DD-RSH-CAM single point (12 atoms, 72 k-points): 3.8 min on 16 vCPUs (Intel Xeon).", "Our DFT code, DD-RSH-CAM's screened stand-in single point with band energies (12 atoms, 72 k-points, bands at 7 k-points): 5.1 min on 16 vCPUs (Intel Xeon).", "Our DFT code, r²SCAN single point (12 atoms, 48 k-points): 11 s on 4 vCPUs (AMD EPYC).", "Our DFT code, HSE06 single point with band energies (12 atoms, 72 k-points, bands at 7 k-points): 3.8 min on 16 vCPUs (AMD EPYC).", "Our DFT code, r²SCAN single point with band energies (12 atoms, 96 k-points, bands at 4 k-points): 20 s on 4 vCPUs (AMD EPYC).", "Our DFT code, r²SCAN DFPT Γ-point phonons, permittivity and Born charges with their ground state (12 atoms, 5×5×5 k-mesh, further k-points of its own for the field's response): 2.1 min on 16 vCPUs (AMD EPYC).", "pydefect, finite-size charge corrections, 25 runs: 2 to 3 s each on 4 vCPUs, summing to 65 s.", "Our DFT code, DD-RSH-CAM single point of the perfect supercell for the step to the valence-band top (72 atoms, 1 k-point): 44 s on 16 vCPUs (Intel Xeon).", "Our DFT code, DD-RSH-CAM single point with band edges for the step to the valence-band top (12 atoms, 100 k-points): 47 s on 16 vCPUs (Intel Xeon).", "Its runs, timed or not, include those on the perfect crystal, and the semilocal search for the defect's structures."]}}